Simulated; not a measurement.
{"formula": "GeRuS", "space_group": "Pmn2_1", "property": "phonon spectrum", "method": {"name": "harmonic phonons by finite displacements in r²SCAN", "program": "The DFT code for the forces and phonopy 4.13 for the interpolation, with our own scripts for the force constants and sums", "known_error": "In our tests of r²SCAN on insulators without moments, the highest optical frequency at Γ, without any longitudinal shift, was typically 1.3% from the measured one (91 crystals) and the entropy at 298 K 1.2% (62), with nine in ten within about 6 and 4%, but one soft polar mode was 30% too low."}, "notes": ["The force constants are from frozen waves at 8 distinct wavevectors, on a superlattice that is at least 10 Å across.", "The LO–TO splitting is from Born charges and ε∞ found by perturbation theory with r²SCAN.", "The sums over the modes are given whether or not the crystal survives to each temperature, and leave out anharmonicity and thermal expansion.", "An instability between the calculated wavevectors could be missed, as could a weak one to a uniform strain.", "The Debye temperature is that of a Debye spectrum with the same mean frequency, and can lie far from the usual one, which rests on the sound waves.", "The dispersion's lines are in the reciprocal axes of the conventional cell, and run from Γ up to the wave that doubles the primitive cell. A point with * is interpolated, which is least sure for the lowest branches, and can make a real mode imaginary. At ζ = 0 the longitudinal modes have their shift for that direction.", "Wavevectors q are in the reciprocal axes of the conventional cell."], "structure": {"cell": {"a": 8.892, "b": 6.09, "c": 5.286}, "sites": [["Ge", "2a", 0, 0.1053, 0], ["Ge", "4b", 0.1599, 0.6051, 0.1683], ["Ru", "2a", 0, 0.7513, 0.811], ["Ru", "4b", 0.1678, 0.2412, 0.3454], ["S", "2a", 0, 0.3654, 0.657], ["S", "4b", 0.1737, 0.869, 0.5116]], "relaxed_in": "r²SCAN", "starting_structure": "a calculated one from the Alexandria database"}, "values": {"has_imaginary_modes": false, "highest_frequency_cm-1": 413, "optical_frequencies_at_gamma_cm-1": [103, 107, 119, 132, 138, 155, 156, 159, 166, 169, 176, 176, 177, 183, 183, 187, 199, 202, 204, 204, 207, 215, 218, 220, 226, 234, 241, 262, 275, 276, 276, 279, 287, 308, 315, 321, 331, 335, 336, 336, 342, 347, 355, 363, 364, 367, 370, 377, 381, 382, 413], "frequencies_at_zone_boundary_cm-1": {"q = (1/2, 0, 0)": [58, 58, 78, 78, 104, 104, 131, 131, 149, 149, 165, 165, 169, 169, 184, 184, 188, 188, 197, 197, 201, 201, 209, 209, 219, 219, 228, 228, 237, 237, 269, 269, 276, 276, 283, 283, 313, 313, 325, 325, 335, 335, 344, 344, 357, 357, 363, 363, 367, 367, 375, 375, 404, 404], "q = (0, 1/2, 0)": [86, 88, 102, 110, 129, 132, 133, 143, 149, 152, 159, 162, 165, 167, 176, 177, 180, 180, 191, 195, 195, 197, 198, 212, 212, 215, 232, 232, 240, 250, 271, 276, 281, 283, 285, 298, 316, 319, 320, 326, 328, 329, 337, 342, 343, 344, 357, 363, 374, 376, 377, 382, 395, 405], "q = (1/2, 0, 1/2)": [108, 108, 114, 114, 120, 120, 127, 127, 133, 133, 150, 150, 155, 155, 177, 177, 184, 184, 191, 191, 202, 202, 207, 207, 213, 213, 220, 220, 243, 243, 277, 277, 278, 278, 287, 287, 316, 316, 327, 327, 336, 336, 342, 342, 350, 350, 357, 357, 373, 373, 383, 383, 401, 401], "q = (0, 0, 1/2)": [110, 110, 115, 115, 116, 116, 120, 120, 143, 143, 150, 150, 152, 152, 167, 167, 182, 182, 187, 187, 204, 204, 208, 208, 216, 216, 230, 230, 237, 237, 274, 274, 279, 279, 290, 290, 321, 321, 325, 325, 330, 330, 341, 341, 351, 351, 360, 360, 377, 377, 378, 378, 401, 401], "q = (1/2, 1/2, 0)": [110, 110, 115, 115, 124, 124, 132, 132, 146, 146, 159, 159, 167, 167, 180, 180, 183, 183, 187, 187, 198, 198, 205, 205, 212, 212, 226, 226, 251, 251, 274, 274, 282, 282, 288, 288, 315, 315, 326, 326, 331, 331, 342, 342, 343, 343, 357, 357, 370, 370, 388, 388, 397, 397], "q = (0, 1/2, 1/2)": [118, 118, 121, 121, 132, 132, 142, 142, 149, 149, 151, 151, 156, 156, 164, 164, 172, 172, 189, 189, 200, 200, 204, 204, 219, 219, 220, 220, 235, 235, 272, 272, 279, 279, 284, 284, 321, 321, 329, 329, 331, 331, 344, 344, 346, 346, 365, 365, 378, 378, 380, 380, 397, 397], "q = (1/2, 1/2, 1/2)": [125, 125, 126, 126, 136, 136, 138, 138, 144, 144, 154, 154, 158, 158, 165, 165, 174, 174, 178, 178, 200, 200, 214, 214, 216, 216, 218, 218, 237, 237, 273, 273, 279, 279, 282, 282, 317, 317, 333, 333, 336, 336, 343, 343, 345, 345, 362, 362, 374, 374, 388, 388, 395, 395]}, "dispersion_cm-1": {"(ζ, 0, 0)": {"ζ = 0": [0, 0, 0, 103, 107, 119, 132, 138, 155, 158, 159, 166, 169, 176, 177, 183, 183, 187, 199, 202, 202, 204, 207, 215, 218, 220, 224, 226, 234, 241, 262, 275, 276, 276, 279, 287, 308, 315, 323, 331, 336, 336, 342, 347, 355, 358, 363, 364, 367, 370, 377, 381, 382, 413], "ζ = 1/4*": [30, 40, 55, 84, 107, 121, 132, 139, 145, 156, 158, 167, 169, 175, 178, 179, 188, 190, 197, 199, 200, 204, 208, 213, 218, 220, 225, 227, 237, 239, 265, 273, 276, 276, 281, 286, 311, 314, 324, 329, 336, 336, 342, 346, 356, 358, 363, 363, 367, 372, 372, 377, 393, 411], "ζ = 1/2": [58, 58, 78, 78, 104, 104, 131, 131, 149, 149, 165, 165, 169, 169, 184, 184, 188, 188, 197, 197, 201, 201, 209, 209, 219, 219, 228, 228, 237, 237, 269, 269, 276, 276, 283, 283, 313, 313, 325, 325, 335, 335, 344, 344, 357, 357, 363, 363, 367, 367, 375, 375, 404, 404]}, "(0, ζ, 0)": {"ζ = 0": [0, 0, 0, 103, 107, 119, 132, 138, 156, 159, 162, 166, 169, 176, 176, 178, 183, 183, 187, 199, 202, 204, 204, 207, 215, 220, 220, 226, 234, 241, 262, 275, 276, 279, 280, 301, 308, 315, 321, 331, 335, 336, 339, 342, 347, 355, 363, 364, 367, 374, 377, 381, 382, 413], "ζ = 1/4*": [43, 58, 88, 118, 119, 120, 134, 138, 147, 147, 161, 165, 172, 176, 176, 179, 179, 183, 185, 196, 197, 201, 204, 205, 214, 219, 222, 234, 239, 244, 266, 276, 278, 281, 283, 300, 311, 316, 322, 328, 333, 335, 337, 341, 345, 350, 360, 364, 370, 373, 380, 382, 385, 410], "ζ = 1/2": [86, 88, 102, 110, 129, 132, 133, 143, 149, 152, 159, 162, 165, 167, 176, 177, 180, 180, 191, 195, 195, 197, 198, 212, 212, 215, 232, 232, 240, 250, 271, 276, 281, 283, 285, 298, 316, 319, 320, 326, 328, 329, 337, 342, 343, 344, 357, 363, 374, 376, 377, 382, 395, 405]}, "(0, 0, ζ)": {"ζ = 0": [0, 0, 0, 103, 107, 119, 132, 138, 155, 156, 159, 169, 172, 176, 176, 177, 183, 184, 187, 199, 202, 204, 207, 210, 215, 218, 220, 226, 235, 241, 262, 275, 276, 276, 287, 307, 308, 315, 321, 331, 335, 336, 336, 342, 347, 355, 363, 366, 367, 370, 377, 382, 386, 413], "ζ = 1/4*": [65, 65, 96, 106, 109, 112, 116, 135, 150, 154, 158, 160, 163, 164, 167, 181, 181, 186, 187, 196, 200, 202, 207, 208, 212, 219, 228, 228, 237, 241, 267, 277, 277, 277, 286, 299, 312, 323, 323, 330, 330, 333, 338, 344, 344, 355, 362, 363, 371, 373, 377, 382, 393, 409], "ζ = 1/2": [110, 110, 115, 115, 116, 116, 120, 120, 143, 143, 150, 150, 152, 152, 167, 167, 182, 182, 187, 187, 204, 204, 208, 208, 216, 216, 230, 230, 237, 237, 274, 274, 279, 279, 290, 290, 321, 321, 325, 325, 330, 330, 341, 341, 351, 351, 360, 360, 377, 377, 378, 378, 401, 401]}}, "density_of_states": {"bin_width_cm-1": 25, "percent_of_modes": [0, 0, 1, 2, 6, 9, 10, 11, 11, 6, 3, 8, 4, 13, 8, 6, 2]}, "mean_frequency_cm-1": 243, "mean_frequency_by_element_cm-1": {"Ge": 194, "Ru": 209, "S": 328}, "debye_temperature_of_the_mean_frequency_K": 467, "widest_gap_cm-1": 11, "branch_groups": [{"branches": 30, "range_cm-1": [0, 251], "kinetic_energy_percent": {"Ru": 48, "Ge": 44}}, {"branches": 24, "range_cm-1": [262, 413], "kinetic_energy_percent": {"S": 65, "Ge": 20, "Ru": 15}}], "zero_point_energy_meV_per_atom": 45.3, "vibrational_free_energy_meV_per_atom": {"50 K": 45, "100 K": 43, "200 K": 32, "298 K": 11, "600 K": -94, "1000 K": -291}, "vibrational_entropy_J_per_K_mol_atoms": {"50 K": 1.1, "100 K": 5.7, "200 K": 16.3, "298 K": 24.5, "600 K": 40.8, "1000 K": 53.3}, "isochoric_heat_capacity_J_per_K_mol_atoms": {"50 K": 3.2, "100 K": 10.8, "200 K": 19.2, "298 K": 22.0, "600 K": 24.2, "1000 K": 24.7}, "isochoric_specific_heat_at_298_K_J_per_g_K": 0.321, "mean_on_site_force_constant_N_per_m": {"Ge": 181, "Ru": 289, "S": 212}, "rms_displacement_along_one_axis_at_298_K_Å": {"Ge": 0.065, "Ru": 0.053, "S": 0.061}, "rms_displacement_along_one_axis_at_0_K_Å": {"Ge": 0.037, "Ru": 0.03, "S": 0.042}, "rms_displacement_by_axis_at_298_K_Å": {"Ge": {"a": 0.069, "b": 0.063, "c": 0.063}, "Ru": {"a": 0.052, "b": 0.053, "c": 0.052}, "S": {"a": 0.063, "b": 0.062, "c": 0.058}}}, "ground_state": {"method": "r²SCAN", "program": "dft", "energy_above_hull_meV_per_atom": 0, "magnetic_order": "none"}, "notes_on_the_results": {"notes": ["The optical frequencies at Γ are without the shift of the longitudinal modes, which takes none above the highest.", "The zone's boundary is listed only where a wave doubles the cell. The softest mode there has 45% of its kinetic energy on Ru, 39% on Ge and 15% on S, and moves the atoms mostly along b.", "The remaining notes are on the crystal's structure and ground state.", "At its size, the gap in r²SCAN is typically 20 to 40% too narrow, by our tests, and can be under half the real one."]}, "run_times": {"this_property": ["r²SCAN single point (18 atoms, 192 k-points): 77 s on 4 vCPUs (Intel Xeon).", "r²SCAN single point, 131 runs: from 20 s (18 atoms, 192 k-points) to 3.5 min (36 atoms, 96 k-points) on 16 vCPUs, summing to 3.3 h.", "r²SCAN DFPT permittivity and Born charges with their ground state (18 atoms, 90 k-points, further k-points of its own for the field's response): 73 s on 16 vCPUs (Intel Xeon).", "phonopy, phonon spectrum and thermal properties from given force constants (18 atoms): 3 s on 4 vCPUs (AMD EPYC).", "phonopy, phonon density of states from given force constants (18 atoms): 2 s on 4 vCPUs (AMD EPYC).", "phonopy, phonon dispersion from given force constants (18 atoms): 2 s on 4 vCPUs (AMD EPYC).", "Together these used 54 vCPU-hours."]}}